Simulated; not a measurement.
{"formula": "C14H10N4O6Zn", "space_group": "P-1", "property": "effective masses", "method": {"name": "r²SCAN+rVV10 without spin–orbit coupling or phonons, as the bare bands' conductivity masses, averaged over each edge's carriers at 300 K", "program": "The DFT code and BoltzTraP2 26.3.1"}, "notes": ["A carrier's mass is the harmonic mean over directions.", "The distance to the next band is the least at one k-point, among the states within 0.1 eV of the edge.", "A density-of-states mass gives the effective density of states at 300 K, and can lie under the conductivity mass where a band isn't parabolic.", "Values are capped at 50 mₑ. A heavier mass is only rough, and the interpolation's noise can make it far too light.", "Coordinates of k are in the reciprocal axes of the conventional cell.", "The remaining notes are on the crystal's structure and ground state.", "In a crystal of molecules, the gap in r²SCAN+rVV10 was typically 35 to 45% narrower than by G₀W₀ in our tests."], "caution": "Some of these results are doubtful; see the notes after them.", "values": {"electron_mass_mₑ": 2.0, "electron_masses_by_direction_mₑ": {"at 10° from a": 1.0, "at 16° from the normal to the ab plane": 3.6, "at 10° from the normal to the ac plane": 4.2}, "electron_density_of_states_mass_mₑ": 2.2, "effective_density_of_conduction_states_at_300_K_per_cm3": 8e+19, "conduction_bottom_at": "zone-boundary point k = (−0.5, 0.5, 0.5)", "distance_to_the_next_conduction_band_eV": 0.03, "hole_mass_mₑ": "over 50", "hole_masses_by_direction_mₑ": {"at 13° from [1−10]": 29, "at 6° from [110]": "over 50", "at 5° from the normal to the ab plane": "over 50"}, "hole_density_of_states_mass_mₑ": 18, "effective_density_of_valence_states_at_300_K_per_cm3": 1.9e+21, "valence_top_at": "zone-boundary point k = (0.5, −0.5, 0)", "distance_to_the_next_valence_band_eV": 0.15}, "structure": {"cell": {"a": 4.945, "b": 6.396, "c": 12.417, "alpha": 91.75, "beta": 100.16, "gamma": 112.21}, "sites": [["Zn", "1a", 0, 0, 0], ["C", "2i", 0.0089, 0.7878, 0.2039], ["C", "2i", 0.035, 0.2814, 0.6935], ["C", "2i", 0.1592, 0.6865, 0.1337], ["C", "2i", 0.1608, 0.1753, 0.6305], ["C", "2i", 0.1826, 0.9391, 0.7773], ["C", "2i", 0.2286, 0.9965, 0.6722], ["C", "2i", 0.3422, 0.8672, 0.6119], ["O", "2i", 0.1803, 0.7571, 0.0397], ["O", "2i", 0.257, 0.5475, 0.1738], ["O", "2i", 0.4124, 0.2612, 0.0703], ["N", "2i", 0.071, 0.0479, 0.8377], ["N", "2i", 0.4289, 0.7545, 0.5651], ["H", "2i", 0.0329, 0.585, 0.3361], ["H", "2i", 0.2083, 0.2291, 0.5517], ["H", "2i", 0.2435, 0.807, 0.8132], ["H", "2i", 0.3852, 0.3952, 0.1008], ["H", "2i", 0.4302, 0.7013, 0.9728]], "relaxed_in": "r²SCAN+rVV10", "starting_structure": "a measured one from the Crystallography Open Database"}, "ground_state": {"method": "r²SCAN+rVV10", "program": "dft", "energy_above_hull_meV_per_atom": 226, "magnetic_order": "none"}, "notes_on_the_results": {"notes": ["The valence band comes within 0.02 eV of its top at the zone-boundary point k = (−0.5, 0.5, 0.5) too.", "Holes, whose edge lies at the zone-boundary point k = (0.5, −0.5, 0): 28.8 mₑ at 13° from [1−10], 78 at 6° from [110] and 240 at 5° from the normal to the ab plane, with a harmonic mean of 58. Their band comes within 0.02 eV of that edge at the zone-boundary point k = (−0.5, 0.5, 0.5), where the gap counts as direct. Their density-of-states mass, with all bands and valleys, is 18.1 mₑ. At the edge's own wavevector, the next band lies 0.45 eV lower. Among the states within 0.1 eV of the edge, that vertical distance falls to about 0.15 eV.", "HSE06 puts the valence top at zone-boundary point k = (0.5, 0, 0), so the holes' masses may differ from these.", "The remaining notes are on the crystal's structure and ground state.", "Its volume ends 6% smaller than in the measured structure from which it began. The calculation leaves out thermal and zero-point expansion."], "on_the_method": {"known_error": "We have no test on crystals of molecules or on bands as narrow as its holes', whose masses depend strongly on the functional, and whose real carriers often hop as small polarons."}}, "run_times": {"this_property": ["r²SCAN+rVV10 single point with band energies, 5 runs (35 atoms, 30 k-points): from 16 s (bands at 91 k-points) to 33 s (bands at 320 k-points) on 16 vCPUs (AMD EPYC), summing to 1.9 min.", "BoltzTraP2, band interpolation and Boltzmann transport (35 atoms, 5 bands, 552 irreducible k-points): 9 s on 4 vCPUs (Intel Xeon).", "Together these used 31 vCPU-minutes."]}}